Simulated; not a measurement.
{"material": "amorphous SiO₂/largely crystalline HfO₂ with an oxide layer of Th, at 10.9×10¹⁴ cations/cm²", "family": "thinner and thicker dipole layers between amorphous silica and largely crystalline hafnia", "design": {"dopant": "Th", "codopant": null, "share": 50, "cations": 12}, "added_cations_1e14_per_cm2": {"Th": 10.88}, "method": "Learned potentials made this structure. NEP89 quenched the two films, and PET-MAD relaxed them, and then, with every mass set to 25 u, melted the middle of the stack at 5000 K, held it at 3200 K for 4.5 ps, cooled it to 1400 K in 9 ps and then to 100 K, and relaxed it. r²SCAN at 500 eV (PAW, Γ point, dipole correction) then relaxed it for up to 12 steps, towards 0.12 eV/Å. Atoms tagged 0 stayed where the potentials put them, and those tagged 2 moved as one body. The undoped stacks' and crystalline oxides' values were calculated beforehand in the DFT code, with the same PAW files. A threshold shift is the vacuum step of a blank, which is the same stack with a layer of HfO₂, less this stack's. The blank's layer has as many cations as this one. What HSE06 adds to the blank is taken from a blank with eight. No cell was tested for whether bonds still join the silica to the hafnia.", "check_against_measurements": "At this dose the method failed its check. With La, Al and Y, mean shifts from the blank were 0.37 V off, where predicting no shift gives 0.29, though the three came out in the measured order. From the stack with no layer, which wasn't the check's zero, they were 0.20 V off. The measured values were interpolated or scaled from other doses, and the other elements and quantities are unchecked at this one. No measured shift was compared for Th.", "limits": "There is no silicon channel, gate metal or fixed charge, and the layer was put at the interface by hand. The potentials have no explicit long-range electrostatics. PET-MAD's energies favour large dipoles more than r²SCAN's do, so it probably exaggerates differences between layers. The slab's free faces can set its gap. The melt's height is fixed by an assumed volume for each oxide, which the added thickness mostly repeats.", "note": "This is one small glass. Its step scatters from glass to glass by 0.6 to 1.2 V, depending on the layer, so only the mean of many is a prediction. A state's shares are as the DFT code divides it among the atoms, and another division would give other shares.", "zero_of_the_shifts": "The blank only adds HfO₂ to HfO₂, which should shift nothing, yet its vacuum step lies 0.41 ± 0.05 V from that of the stack with no layer, for an unknown cause. So the zero of these shifts is unsure by about that much, and those from the blank were mostly more negative than the measured ones.", "threshold_shift_of_all_cells_V": {"mean": -0.515, "standard_error": 0.069, "cells": 127, "mean_from_the_stack_with_no_layer": -0.105}, "r2SCAN": {"vacuum_step_hafnia_less_silica_eV": -2.317, "slab_gap_eV": 3.446, "highest_filled_state_shares": {"Si": 0.01, "O": 0.87, "Hf": 0.0, "Th": 0.11}, "lowest_empty_state_shares": {"Si": 0.0, "O": 0.39, "Hf": 0.61, "Th": 0.0}, "threshold_shift_V": 0.465, "largest_force_left_eV_per_angstrom": 0.289, "dopants": {"Th": {"effective_coordination_number": 5.31, "oxygen_bond_angstrom": 2.315, "share_of_its_oxygens_on_Si": 0.36, "share_of_its_oxygens_on_Hf": 0.41}}, "Si_O_Si_bridges": 40, "oxygens_on_one_Si": 16, "O_O_bonds": 0}, "structure_from_the_learned_potentials": {"cell_angstrom": [10.5, 10.5, 32.0], "elements": "Si O O O O O O Si O Si O O Si O Si Si O O O O O O O Si O Si Si Si O Si O O Si O Si O O O Si Si O O O O O O Si Si O O O O O O Si Si O O O O O Si Si O O O O Si O Si O Si Hf O O Hf O O Hf Hf Hf O O Hf O O Hf O O O O O O Hf Hf O O Hf O O O O O O O O Hf O O Hf O O Hf Hf O O Hf O O O O O O Hf O Hf O O O Hf O O O Hf Hf Hf Hf O O O O O Hf Hf O O O Th Th O O Th Th O O Th Th O O O Th O O O O O O Th O Th O O O Th Th O O Th O O", "tags": "111010101010111010011001010101100011111010010110000111001101001101000001211112221112221121212212111211121112221221221211222121111212212121212222111111111111111111111111111111111111", "positions_angstrom": [[8.633, 3.486, 11.69], [0.046, 8.617, 12.41], [2.468, 7.278, 12.099], [4.388, 4.452, 6.361], [8.671, 10.415, 14.365], [7.135, 4.186, 6.294], [2.24, 3.256, 11.812], [8.097, 5.47, 6.669], [6.201, 2.665, 12.429], [2.338, 1.19, 6.105], [6.181, 1.294, 10.108], [5.652, 2.505, 7.738], [5.432, 7.289, 9.926], [6.81, 6.427, 10.243], [9.064, 5.691, 13.315], [0.326, 8.301, 8.73], [8.097, 8.984, 11.722], [5.387, 7.601, 8.338], [7.51, 8.94, 7.272], [6.303, 0.114, 12.483], [1.269, 5.985, 16.108], [2.685, 3.723, 8.073], [7.8, 0.941, 7.862], [1.133, 3.983, 10.821], [9.202, 10.196, 5.716], [5.669, 1.395, 11.645], [0.176, 9.542, 6.048], [2.423, 6.905, 10.542], [9.549, 5.746, 5.968], [2.778, 1.744, 11.408], [9.117, 6.508, 11.893], [5.148, 8.707, 6.076], [6.307, 1.23, 8.51], [0.181, 9.492, 7.662], [9.166, 9.541, 15.642], [7.434, 5.765, 16.682], [9.642, 8.255, 9.839], [3.976, 6.62, 10.138], [7.335, 5.128, 9.405], [5.132, 10.328, 6.333], [8.203, 4.339, 13.024], [1.743, 5.409, 6.133], [5.978, 4.854, 8.575], [1.596, 5.475, 10.405], [0.517, 6.892, 7.94], [3.347, 1.835, 9.868], [4.476, 4.565, 15.149], [0.481, 6.482, 6.366], [0.49, 7.967, 5.58], [2.345, 2.781, 5.648], [3.814, 0.568, 5.788], [5.602, 8.545, 10.959], [1.71, 8.12, 9.668], [10.175, 3.974, 11.48], [2.765, 4.144, 6.503], [6.256, 7.944, 7.008], [7.8, 3.93, 10.374], [6.304, 8.27, 13.605], [8.501, 5.274, 8.244], [4.119, 1.243, 12.121], [6.557, 0.323, 5.67], [7.849, 10.387, 6.601], [6.541, 9.01, 12.213], [8.669, 1.927, 12.092], [1.267, 0.123, 5.476], [0.959, 2.869, 9.625], [5.297, 0.058, 7.958], [2.272, 2.344, 8.818], [1.971, 1.234, 7.689], [5.749, 4.013, 7.184], [7.004, 6.656, 6.389], [9.382, 8.036, 11.441], [9.924, 2.256, 26.089], [3.133, 8.356, 18.943], [7.102, 4.046, 22.865], [0.543, 5.627, 22.41], [3.994, 2.901, 19.496], [3.526, 4.005, 26.516], [2.083, 7.504, 24.994], [4.674, 5.753, 26.082], [0.563, 2.277, 22.299], [7.101, 0.509, 22.864], [4.633, 3.818, 22.079], [9.922, 5.755, 26.098], [5.924, 5.754, 24.497], [5.966, 0.503, 26.463], [5.643, 9.453, 22.386], [1.556, 5.654, 20.697], [8.774, 7.507, 26.524], [4.795, 0.247, 18.685], [8.777, 0.512, 26.524], [6.752, 7.543, 22.704], [8.775, 4.004, 26.519], [4.672, 9.251, 26.088], [0.534, 9.427, 22.421], [0.673, 9.249, 24.512], [8.424, 4.443, 19.149], [8.413, 4.029, 21.096], [4.649, 0.763, 22.075], [0.717, 4.007, 26.462], [3.796, 5.777, 19.434], [2.516, 2.542, 16.544], [9.865, 3.932, 22.54], [3.201, 9.252, 24.7], [0.49, 7.491, 18.202], [9.274, 6.137, 21.494], [7.973, 7.554, 20.888], [8.453, 2.257, 24.7], [0.717, 0.505, 26.462], [7.339, 7.506, 24.991], [4.049, 8.829, 21.473], [3.525, 7.504, 26.515], [9.924, 9.255, 26.099], [3.098, 4.187, 20.78], [8.452, 9.258, 24.713], [3.198, 5.754, 24.699], [6.575, 7.137, 15.241], [0.68, 2.254, 24.507], [1.891, 4.056, 22.838], [3.895, 6.23, 21.967], [0.672, 5.758, 24.511], [3.204, 2.253, 24.706], [5.966, 4.01, 26.463], [5.85, 2.283, 22.432], [3.526, 0.502, 26.519], [2.825, 7.407, 20.685], [9.587, 2.278, 20.664], [9.812, 0.591, 22.525], [1.494, 9.191, 20.69], [7.34, 0.507, 24.996], [1.447, 7.52, 22.744], [8.451, 5.757, 24.709], [5.965, 7.5, 26.458], [5.653, 5.634, 22.45], [7.337, 4.007, 24.991], [8.344, 0.601, 21.102], [4.672, 2.254, 26.095], [8.395, 0.307, 19.085], [5.926, 2.26, 24.512], [7.764, 7.514, 18.943], [0.716, 7.506, 26.472], [5.926, 9.25, 24.505], [2.088, 4.003, 24.99], [2.089, 0.503, 24.992], [3.005, 4.742, 14.506], [0.636, 1.704, 14.142], [3.028, 7.967, 15.408], [3.132, 0.466, 20.243], [10.264, 0.449, 12.689], [10.143, 4.086, 17.036], [7.095, 2.312, 20.884], [7.005, 1.824, 14.379], [8.639, 2.516, 17.747], [5.46, 5.686, 14.56], [8.418, 6.554, 14.505], [1.124, 3.534, 15.255], [3.038, 6.907, 17.3], [1.61, 0.523, 18.658], [5.123, 3.052, 15.128], [1.822, 0.471, 22.798], [0.082, 9.586, 18.71], [6.499, 3.232, 17.893], [6.75, 5.687, 20.776], [10.359, 8.443, 15.389], [9.404, 9.048, 21.084], [9.626, 0.065, 16.823], [6.813, 9.429, 20.757], [1.554, 7.235, 14.044], [1.922, 2.454, 20.86], [4.51, 2.224, 17.351], [0.062, 5.365, 13.855], [8.475, 2.705, 15.597], [1.604, 0.683, 11.537], [6.216, 5.414, 18.421], [6.546, 9.55, 18.017], [4.386, 4.85, 16.817], [5.499, 7.595, 17.048], [9.654, 6.318, 16.831], [7.915, 8.629, 16.249], [6.422, 0.76, 16.491]]}, "structure_after_r2SCAN": {"cell_angstrom": [10.5, 10.5, 32.0], "elements": "Si O O O O O O Si O Si O O Si O Si Si O O O O O O O Si O Si Si Si O Si O O Si O Si O O O Si Si O O O O O O Si Si O O O O O O Si Si O O O O O Si Si O O O O Si O Si O Si Hf O O Hf O O Hf Hf Hf O O Hf O O Hf O O O O O O Hf Hf O O Hf O O O O O O O O Hf O O Hf O O Hf Hf O O Hf O O O O O O Hf O Hf O O O Hf O O O Hf Hf Hf Hf O O O O O Hf Hf O O O Th Th O O Th Th O O Th Th O O O Th O O O O O O Th O Th O O O Th Th O O Th O O", "tags": "111010101010111010011001010101100011111010010110000111001101001101000001211112221112221121212212111211121112221221221211222121111212212121212222111111111111111111111111111111111111", "positions_angstrom": [[8.744, 3.655, 11.714], [0.109, 8.832, 12.36], [2.381, 7.248, 12.074], [4.388, 4.452, 6.361], [8.591, 10.843, 14.496], [7.135, 4.186, 6.294], [2.322, 3.393, 11.754], [8.097, 5.47, 6.669], [6.344, 2.88, 12.433], [2.338, 1.19, 6.105], [6.219, 1.425, 10.098], [5.652, 2.505, 7.738], [5.469, 7.39, 9.941], [6.827, 6.494, 10.23], [8.965, 5.92, 13.41], [0.326, 8.301, 8.73], [8.145, 9.129, 11.78], [5.387, 7.601, 8.338], [7.51, 8.94, 7.272], [6.411, 0.328, 12.448], [1.292, 6.515, 16.261], [2.685, 3.723, 8.073], [7.8, 0.941, 7.862], [1.189, 4.068, 10.772], [9.202, 10.196, 5.716], [5.79, 1.61, 11.656], [0.176, 9.542, 6.048], [2.44, 6.947, 10.504], [9.549, 5.746, 5.968], [2.853, 1.86, 11.457], [9.185, 6.684, 11.991], [5.148, 8.707, 6.076], [6.307, 1.23, 8.51], [0.181, 9.492, 7.662], [9.066, 9.891, 15.728], [7.284, 6.32, 16.833], [9.646, 8.29, 9.846], [4.022, 6.738, 10.201], [7.331, 5.18, 9.404], [5.132, 10.328, 6.333], [8.289, 4.48, 13.077], [1.743, 5.409, 6.133], [5.978, 4.854, 8.575], [1.663, 5.517, 10.251], [0.517, 6.892, 7.94], [3.313, 1.794, 9.88], [4.365, 4.99, 15.236], [0.481, 6.482, 6.366], [0.49, 7.967, 5.58], [2.345, 2.781, 5.648], [3.814, 0.568, 5.788], [5.688, 8.69, 10.918], [1.725, 8.163, 9.636], [10.276, 4.191, 11.525], [2.765, 4.144, 6.503], [6.256, 7.944, 7.008], [7.871, 4.062, 10.423], [6.215, 8.585, 13.597], [8.501, 5.274, 8.244], [4.245, 1.508, 12.148], [6.557, 0.323, 5.67], [7.849, 10.387, 6.601], [6.568, 9.232, 12.184], [8.823, 2.094, 12.064], [1.267, 0.123, 5.476], [0.961, 2.896, 9.636], [5.297, 0.058, 7.958], [2.272, 2.344, 8.818], [1.971, 1.234, 7.689], [5.749, 4.013, 7.184], [7.004, 6.656, 6.389], [9.424, 8.195, 11.461], [9.56, 2.963, 26.274], [2.284, 8.88, 18.838], [6.799, 4.714, 23.074], [0.304, 6.334, 22.567], [3.759, 3.566, 19.601], [3.162, 4.712, 26.701], [1.72, 8.21, 25.179], [4.311, 6.46, 26.267], [0.286, 2.976, 22.464], [6.804, 1.21, 23.061], [4.362, 4.476, 22.204], [9.558, 6.462, 26.283], [5.56, 6.461, 24.682], [5.602, 1.21, 26.648], [5.363, 10.147, 22.507], [1.328, 6.364, 20.844], [8.411, 8.213, 26.71], [4.566, 0.785, 18.806], [8.414, 1.219, 26.709], [6.446, 8.219, 22.881], [8.412, 4.711, 26.704], [4.309, 9.957, 26.273], [0.288, 10.104, 22.59], [0.31, 9.955, 24.698], [8.257, 5.102, 19.345], [8.16, 4.737, 21.307], [4.357, 1.428, 22.216], [0.353, 4.714, 26.647], [3.639, 6.54, 19.507], [2.516, 2.799, 16.62], [9.598, 4.626, 22.738], [2.838, 9.959, 24.885], [-0.41, 7.912, 18.365], [9.015, 6.807, 21.681], [7.688, 8.225, 21.106], [8.089, 2.963, 24.885], [0.354, 1.212, 26.647], [6.975, 8.212, 25.176], [3.968, 9.45, 21.322], [3.162, 8.21, 26.7], [9.561, 9.961, 26.284], [2.882, 4.88, 20.866], [8.088, 9.964, 24.898], [2.834, 6.46, 24.884], [6.434, 7.589, 15.288], [0.317, 2.961, 24.692], [1.59, 4.767, 23.051], [3.622, 6.871, 22.066], [0.308, 6.465, 24.696], [2.841, 2.959, 24.891], [5.603, 4.717, 26.648], [5.578, 2.946, 22.602], [3.163, 1.208, 26.704], [2.613, 8.076, 20.696], [9.338, 2.997, 20.822], [9.545, 1.266, 22.642], [1.367, 9.869, 20.951], [6.976, 1.213, 25.181], [1.162, 8.204, 22.997], [8.087, 6.463, 24.894], [5.602, 8.207, 26.643], [5.362, 6.298, 22.618], [6.973, 4.713, 25.176], [8.092, 1.274, 21.237], [4.309, 2.96, 26.28], [8.209, 0.934, 19.23], [5.563, 2.967, 24.697], [7.177, 8.158, 19.226], [0.352, 8.212, 26.657], [5.563, 9.956, 24.69], [1.724, 4.71, 25.175], [1.726, 1.209, 25.177], [2.874, 5.055, 14.611], [0.58, 2.041, 14.264], [2.916, 8.466, 15.313], [2.862, 1.251, 20.343], [10.309, 0.642, 12.86], [10.195, 4.492, 17.235], [6.852, 2.986, 21.083], [7.031, 2.253, 14.507], [8.618, 3.119, 18.06], [5.245, 6.182, 14.646], [8.133, 6.778, 14.474], [1.065, 3.806, 15.421], [3.05, 7.459, 17.236], [1.171, 1.259, 19.008], [5.124, 3.537, 15.205], [1.518, 1.196, 23.018], [-0.024, 9.974, 18.9], [6.435, 3.768, 18.087], [6.509, 6.282, 20.988], [10.197, 8.797, 15.285], [9.202, 9.636, 21.261], [9.552, 0.303, 16.974], [6.646, 10.153, 21.0], [1.512, 7.524, 14.007], [1.694, 3.198, 21.066], [4.5, 2.747, 17.45], [-0.121, 5.706, 14.2], [8.42, 3.121, 15.862], [1.719, 0.798, 11.792], [6.11, 5.981, 18.595], [6.402, 10.086, 18.079], [4.274, 5.298, 16.906], [5.313, 8.168, 17.102], [9.556, 6.666, 16.684], [7.758, 9.032, 16.277], [6.216, 1.204, 16.544]]}, "run_times": ["melt and quench of 2 cells with the learned potential PET-MAD, 64 runs (180 atoms): 2,198 to 5,347 s each on 4 vCPUs (AMD EPYC, Intel Xeon).", "r²SCAN relaxation, 127 runs (180 atoms): 214 to 1,680 s each on 16 vCPUs (AMD EPYC, Intel Xeon).", "HSE06 single point, 4 runs (180 atoms): 546 to 1,137 s each on 16 vCPUs (AMD EPYC, Intel Xeon)."]}